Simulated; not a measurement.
{"formula": "Na4Ba2SrAs4", "space_group": "Immm", "property": "refractive index and optical absorption", "method": {"name": "r²SCAN+rVV10 by independent particles, moved to HSE06's gap, without excitons, local fields, phonons or spin–orbit coupling", "program": "dft", "known_error": "In our tests on 54 crystals with direct gaps over 1.2 eV, it missed the refractive index measured below the gap by 3% on average, while Abbe numbers were about a quarter too high, and absorption near the edge was often only half the measured."}, "notes": ["Local fields, which are strong in a molecule or a molecular ion, would lower the index most along its bonds, and can halve the birefringence.", "Coordinates of k are in the reciprocal axes of the conventional cell."], "caution": "Some of these results are doubtful; see the notes after them.", "structure": {"cell": {"a": 4.932, "b": 7.426, "c": 15.993}, "sites": [["Na", "8l", 0, 0.2009, 0.1747], ["Ba", "4i", 0, 0, 0.3731], ["Sr", "2b", 0, 0.5, 0.5], ["As", "4g", 0, 0.3303, 0], ["As", "4j", 0.5, 0, 0.2031]], "relaxed_in": "r²SCAN+rVV10", "starting_structure": "a calculated one from the Open Quantum Materials Database"}, "values": {"refractive_index_at_long_wavelengths": 2.84, "electronic_permittivity": 8.04, "refractive_index_at_589_nm": 3.11, "refractive_index_at_589_nm_by_polarisation": {"along a": 3.03, "along b": 3.24, "along c": 3.05}, "birefringence_at_long_wavelengths": 0.15, "birefringence_at_589_nm": 0.216, "abbe_number": null, "onset_of_direct_absorption_at_1_per_μm_eV": 0.94, "onset_above_band_gap_eV": 0.24, "onset_of_direct_absorption_at_10_per_μm_eV": 2.48, "direct_absorption_at_589_nm_per_μm": 6.9, "efficiency_of_an_ideal_solar_cell_0.5_μm_thick_by_direct_absorption_percent": 18.0}, "ground_state": {"method": "r²SCAN+rVV10", "program": "dft", "energy_above_hull_meV_per_atom": 17, "magnetic_order": "none"}, "notes_on_the_results": {"notes": ["Every transition is moved up by 0.36 eV, which makes the least direct gap 0.88 eV, as in HSE06. The band gap in HSE06 is 0.71 eV, and without phonons nothing is absorbed between the two.", "The transition across r²SCAN+rVV10's least direct gap, at a point near k = (0, 0.47, 0), is weak: its Kane energy 2|p|²/m is 0.08 eV, as a mean over polarisations (0.00 along a, 0.00 along b and 0.25 along c). The first transition at that point whose mean Kane energy is 1 eV or more lies 1.70 eV higher.", "Some polarisation reaches 1 per μm at 0.89 eV, and at 0.99 eV all of them do, a spread of 0.09 eV. By axis, it is first reached at 0.99 eV along a, 0.95 eV along b and 0.89 eV along c.", "Up to 8 eV, the mean ε₂, smoothed by 0.1 eV, has peaks of 0.80 at 1.1 eV and 15 at 3.7 eV.", "Light of 589 nm lies above the direct gap, so the index there is the real part of a complex one, which we haven't tested and which can change fast with the wavelength. The mean index rises by 0.2419 from 656 to 486 nm, for an Abbe number of 8.7, which doesn't count, since the crystal absorbs at or near those wavelengths.", "Sunlight (AM1.5G) offers 60.2 mA/cm² above the band gap of 0.71 eV, of which a film 500 nm thick on a mirror, with no reflection at its front, absorbs 45.8 by direct transitions. With only the radiative loss of a perfect absorber with that gap, a film's efficiency would be 18.0%.", "The onsets share the error of HSE06's gap. In our tests on 27 semiconductors to which it gave under 1 eV, HSE06 missed the measured gap by 0.2 eV on average.", "The remaining notes are on the crystal's structure and ground state.", "In r²SCAN+rVV10, a gap as narrow as this crystal's is often half the real one, or less."]}, "run_times": {"this_property": ["HSE06 single point with band energies (11 atoms, 48 k-points, bands at 3 k-points): 11 s on 16 vCPUs (AMD EPYC).", "r²SCAN+rVV10 single point with independent-particle optics (11 atoms, 135 k-points, 131 bands, k·p interpolation between the k-points): 1.8 min on 4 vCPUs (Intel Xeon).", "r²SCAN+rVV10 single point with independent-particle optics (11 atoms, 135 k-points, 1 k-point for the optics, 33 empty bands): 60 s on 4 vCPUs (Intel Xeon).", "Together these used 14 vCPU-minutes."]}}